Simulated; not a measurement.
{"material": "amorphous SiO₂/largely crystalline HfO₂ with an oxide layer of Sn", "family": "dipole layers between amorphous silica and largely crystalline hafnia", "design": {"dopant": "Sn", "codopant": null, "share": 50}, "added_cations_1e14_per_cm2": {"Sn": 7.26}, "method": "Learned potentials made this structure. NEP89 quenched the two films, and PET-MAD relaxed them, and then, with every mass set to 25 u, melted the middle of the stack at 5000 K, held it at 3200 K for 4.5 ps, cooled it to 1400 K in 9 ps and then to 100 K, and relaxed it. r²SCAN at 500 eV (PAW, Γ point, dipole correction) then relaxed it for up to 12 steps, towards 0.12 eV/Å. Atoms tagged 0 stayed where the potentials put them, and those tagged 2 moved as one body. The undoped stacks' and crystalline oxides' values were calculated beforehand in the DFT code, with the same PAW files. A threshold shift is the vacuum step of a blank, which is the same stack with a layer of HfO₂, less this stack's.", "check_against_measurements": "This method missed its check: for six elements, differences between mean shifts were 0.32 V off, where 0.25 was allowed and predicting no change gives 0.44. That supports a large change's direction, and not its size. The other quantities are unchecked. No measured shift was compared for Sn.", "limits": "There is no silicon channel, gate metal or fixed charge, and the layer was put at the interface by hand. The potentials have no explicit long-range electrostatics. PET-MAD's energies favour large dipoles more than r²SCAN's do, so it probably exaggerates differences between layers. The slab's free faces can set its gap. The melt's height is fixed by an assumed volume for each oxide, which the added thickness mostly repeats.", "note": "This is one small glass. Its step scatters from glass to glass by 0.6 to 1.2 V, depending on the layer, so only the mean of many is a prediction. A state's shares are as the DFT code divides it among the atoms, and another division would give other shares.", "zero_of_the_shifts": "The blank only adds HfO₂ to HfO₂, which should shift nothing, yet its vacuum step lies 0.26 ± 0.05 V from that of the stack with no layer, for an unknown cause. So the zero of these shifts is unsure by about that much, and those from the blank were mostly more negative than the measured ones. This layer's mean shift is negative from the blank and positive from the stack with no layer, so the calculation doesn't show which way it moves a threshold.", "threshold_shift_of_all_cells_V": {"mean": -0.005, "standard_error": 0.066, "cells": 121, "mean_from_the_stack_with_no_layer": 0.246}, "r2SCAN": {"vacuum_step_hafnia_less_silica_eV": -2.235, "slab_gap_eV": 2.608, "highest_filled_state_shares": {"O": 0.95, "Si": 0.0, "Hf": 0.04, "Sn": 0.01}, "lowest_empty_state_shares": {"O": 0.57, "Si": 0.02, "Hf": 0.05, "Sn": 0.36}, "threshold_shift_V": 0.642, "largest_force_left_eV_per_angstrom": 0.107, "dopants": {"Sn": {"effective_coordination_number": 4.8, "oxygen_bond_angstrom": 2.034, "share_of_its_oxygens_on_Si": 0.29, "share_of_its_oxygens_on_Hf": 0.57}}, "Si_O_Si_bridges": 43, "oxygens_on_one_Si": 10, "O_O_bonds": 0}, "structure_from_the_learned_potentials": {"cell_angstrom": [10.5, 10.5, 29.0], "elements": "O O O Si O Si O Si O O O Si Si O Si O Si O O Si O O O Si Si O O O Si Si O Si O Si O Si O Si O Si O O Si O Si O O O O Si O O O O O O O O O O Si O Si O Si O O O O O Si O O O O O Hf O Hf Hf Hf Hf O O O O Hf O O Hf O O Hf O O Hf O O Hf O O O Hf O O O O Hf O Hf Hf O O O Hf O Hf O Hf O Hf O O Hf O O O O O O O O O O Hf Hf O Hf O Hf O O Hf O Sn O Sn Sn Sn Sn O Sn O O O Sn O O O O O O O O Sn O O O", "tags": "000101100101110000010110110111000110101010011011010010101100001101010001111121112211212122222212221121112121221222111212111222212112112122122112111111111111111111111111", "positions_angstrom": [[5.747, 2.725, 7.55], [1.735, 3.892, 5.582], [0.318, 4.396, 7.728], [6.159, 3.172, 9.043], [6.294, 5.914, 7.411], [8.236, 3.485, 13.222], [2.307, 4.076, 9.782], [0.259, 4.372, 6.101], [9.318, 0.576, 5.32], [5.14, 5.883, 13.248], [5.131, 6.697, 5.315], [8.976, 10.246, 11.05], [1.012, 4.889, 9.161], [3.854, 3.498, 12.008], [8.843, 1.992, 5.98], [10.344, 5.91, 5.698], [7.461, 5.685, 8.513], [9.013, 8.357, 5.96], [1.593, 8.544, 7.684], [6.774, 8.068, 10.405], [6.5, 4.325, 5.36], [5.9, 9.013, 9.391], [10.159, 9.957, 12.165], [5.953, 2.95, 5.961], [1.784, 7.962, 9.176], [5.746, 7.797, 11.635], [3.918, 0.04, 8.547], [10.385, 4.868, 10.34], [10.327, 5.227, 11.938], [4.39, 8.998, 8.836], [9.634, 3.344, 5.49], [9.035, 6.769, 6.162], [1.346, 0.962, 8.353], [3.695, 4.36, 10.628], [6.415, 1.911, 10.023], [6.416, 5.857, 5.781], [0.823, 8.58, 10.304], [2.049, 9.017, 6.202], [8.176, 8.872, 10.66], [10.226, 0.905, 8.383], [7.155, 6.603, 9.804], [4.352, 7.884, 7.653], [3.193, 3.701, 6.31], [1.567, 6.387, 8.962], [4.481, 6.871, 12.14], [0.735, 9.336, 5.344], [3.247, 8.382, 9.805], [5.324, 4.646, 15.777], [9.304, 1.963, 7.549], [6.549, 1.545, 11.603], [8.743, 6.346, 7.735], [9.842, 10.011, 7.657], [8.825, 4.813, 12.483], [4.4, 3.028, 5.397], [7.855, 0.626, 11.813], [3.531, 5.275, 6.791], [9.6, 2.538, 13.432], [4.944, 4.036, 9.642], [7.236, 1.981, 5.645], [2.794, 10.474, 6.309], [9.833, 9.723, 6.056], [7.792, 6.409, 5.207], [0.412, 3.393, 14.062], [1.384, 2.119, 14.462], [3.943, 6.858, 6.417], [9.633, 0.688, 9.888], [7.516, 4.09, 8.83], [7.644, 3.657, 14.693], [2.828, 7.73, 5.604], [3.059, 2.506, 7.432], [2.815, 0.906, 7.662], [5.234, 0.848, 12.214], [2.078, 8.152, 20.16], [1.887, 0.3, 19.662], [9.676, 0.309, 15.18], [1.418, 6.474, 16.255], [0.346, 5.628, 23.363], [5.206, 2.674, 20.012], [1.544, 8.438, 15.923], [0.519, 2.066, 19.407], [2.097, 8.292, 22.258], [7.344, 5.629, 23.363], [7.931, 2.096, 17.406], [9.822, 0.417, 19.097], [7.346, 6.881, 21.779], [0.173, 6.913, 18.526], [9.095, 8.292, 22.261], [5.587, 8.268, 20.249], [7.343, 4.157, 21.975], [5.592, 3.041, 22.265], [0.344, 9.407, 21.975], [9.093, 4.481, 23.79], [7.346, 0.376, 23.369], [7.343, 1.63, 21.787], [9.155, 8.598, 20.159], [0.345, 0.375, 23.369], [5.599, 9.729, 23.79], [2.095, 4.479, 23.793], [0.415, 5.711, 20.008], [2.494, 5.517, 19.999], [7.348, 9.41, 21.972], [6.173, 0.364, 19.447], [7.347, 9.022, 19.281], [3.506, 7.942, 16.088], [5.59, 1.673, 23.741], [8.498, 5.382, 16.798], [2.093, 6.921, 23.731], [0.478, 9.179, 19.325], [5.595, 6.924, 23.733], [3.844, 5.628, 23.361], [10.423, 5.305, 17.038], [3.841, 4.155, 21.973], [9.093, 9.727, 23.793], [9.096, 1.671, 23.741], [7.154, 4.022, 16.552], [0.348, 4.154, 18.631], [3.937, 0.773, 19.659], [2.092, 1.669, 23.744], [9.301, 0.515, 17.065], [5.592, 4.483, 23.787], [3.824, 4.219, 19.312], [3.049, 3.83, 17.339], [4.024, 2.243, 14.734], [2.093, 3.038, 22.268], [0.344, 6.88, 21.778], [3.845, 6.881, 21.778], [2.097, 9.726, 23.788], [0.787, 1.77, 17.381], [9.097, 6.922, 23.735], [9.013, 5.383, 20.346], [0.842, 8.771, 14.131], [0.344, 1.628, 21.786], [2.569, 10.484, 15.701], [2.398, 2.806, 20.041], [9.093, 3.04, 22.267], [3.916, 7.288, 19.667], [3.842, 1.63, 21.786], [5.598, 8.292, 22.259], [5.254, 10.121, 15.024], [3.847, 0.376, 23.368], [3.849, 9.408, 21.975], [7.923, 9.716, 17.532], [7.238, 2.151, 19.404], [0.345, 4.155, 21.976], [3.471, 5.698, 16.259], [2.816, 4.848, 14.638], [0.478, 0.353, 13.766], [7.181, 5.728, 19.823], [4.009, 0.477, 13.706], [1.378, 8.326, 12.198], [0.455, 9.326, 17.324], [4.451, 4.111, 13.836], [9.073, 2.654, 20.145], [5.23, 5.519, 20.18], [2.271, 0.004, 12.793], [4.276, 9.79, 16.689], [0.204, 6.734, 12.281], [0.095, 4.138, 15.431], [7.203, 7.212, 18.563], [0.864, 4.259, 12.778], [3.934, 1.229, 17.666], [3.81, 5.945, 10.968], [4.12, 6.074, 18.06], [4.006, 9.266, 18.576], [2.531, 2.088, 16.35], [3.258, 7.813, 12.705], [6.95, 2.925, 12.393], [6.86, 4.054, 18.632]]}, "structure_after_r2SCAN": {"cell_angstrom": [10.5, 10.5, 29.0], "elements": "O O O Si O Si O Si O O O Si Si O Si O Si O O Si O O O Si Si O O O Si Si O Si O Si O Si O Si O Si O O Si O Si O O O O Si O O O O O O O O O O Si O Si O Si O O O O O Si O O O O O Hf O Hf Hf Hf Hf O O O O Hf O O Hf O O Hf O O Hf O O Hf O O O Hf O O O O Hf O Hf Hf O O O Hf O Hf O Hf O Hf O O Hf O O O O O O O O O O Hf Hf O Hf O Hf O O Hf O Sn O Sn Sn Sn Sn O Sn O O O Sn O O O O O O O O Sn O O O", "tags": "000101100101110000010110110111000110101010011011010010101100001101010001111121112211212122222212221121112121221222111212111222212112112122122112111111111111111111111111", "positions_angstrom": [[5.747, 2.725, 7.55], [1.735, 3.892, 5.582], [0.318, 4.396, 7.728], [6.139, 3.198, 9.026], [6.294, 5.914, 7.411], [8.087, 3.589, 13.09], [2.256, 4.096, 9.761], [0.259, 4.372, 6.101], [9.318, 0.576, 5.32], [5.0, 5.979, 13.224], [5.131, 6.697, 5.315], [8.879, 10.27, 10.988], [0.978, 4.927, 9.141], [3.769, 3.534, 11.958], [8.843, 1.992, 5.98], [10.344, 5.91, 5.698], [7.461, 5.685, 8.513], [9.013, 8.357, 5.96], [1.593, 8.544, 7.684], [6.739, 8.066, 10.374], [6.5, 4.325, 5.36], [5.9, 9.018, 9.35], [10.055, 9.996, 12.096], [5.953, 2.95, 5.961], [1.781, 7.982, 9.17], [5.689, 7.834, 11.594], [3.918, 0.04, 8.547], [10.302, 4.965, 10.269], [10.224, 5.327, 11.856], [4.384, 9.004, 8.819], [9.634, 3.344, 5.49], [9.035, 6.769, 6.162], [1.346, 0.962, 8.353], [3.651, 4.4, 10.576], [6.344, 1.88, 9.93], [6.416, 5.857, 5.781], [0.799, 8.637, 10.258], [2.049, 9.017, 6.202], [8.141, 8.865, 10.624], [10.226, 0.905, 8.383], [7.131, 6.593, 9.807], [4.352, 7.884, 7.653], [3.193, 3.701, 6.31], [1.565, 6.411, 8.963], [4.389, 6.953, 12.079], [0.735, 9.336, 5.344], [3.242, 8.398, 9.798], [5.029, 4.737, 15.684], [9.304, 1.963, 7.549], [6.471, 1.575, 11.513], [8.743, 6.346, 7.735], [9.842, 10.011, 7.657], [8.722, 4.934, 12.421], [4.4, 3.028, 5.397], [7.744, 0.624, 11.752], [3.531, 5.275, 6.791], [9.438, 2.628, 13.29], [4.925, 4.069, 9.626], [7.236, 1.981, 5.645], [2.794, 10.474, 6.309], [9.833, 9.723, 6.056], [7.792, 6.409, 5.207], [0.228, 3.494, 13.923], [1.17, 2.218, 14.366], [3.943, 6.858, 6.417], [9.582, 0.72, 9.866], [7.516, 4.09, 8.83], [7.422, 3.733, 14.536], [2.828, 7.73, 5.604], [3.059, 2.506, 7.432], [2.815, 0.906, 7.662], [5.143, 0.921, 12.14], [1.647, 8.305, 19.964], [1.462, 0.467, 19.491], [9.421, 0.425, 15.011], [1.143, 6.639, 16.131], [-0.084, 5.795, 23.159], [4.802, 2.832, 19.833], [1.278, 8.612, 15.871], [0.101, 2.236, 19.206], [1.667, 8.46, 22.054], [6.915, 5.796, 23.159], [7.562, 2.219, 17.224], [9.391, 0.586, 18.902], [6.917, 7.048, 21.576], [-0.238, 7.037, 18.326], [8.665, 8.459, 22.057], [5.162, 8.423, 20.047], [6.914, 4.324, 21.772], [5.163, 3.208, 22.061], [-0.085, 9.574, 21.772], [8.664, 4.648, 23.586], [6.917, 0.544, 23.165], [6.913, 1.798, 21.584], [8.719, 8.759, 19.956], [-0.084, 0.543, 23.166], [5.17, 9.896, 23.587], [1.666, 4.646, 23.589], [-0.008, 5.869, 19.823], [2.082, 5.672, 19.797], [6.918, 9.577, 21.768], [5.765, 0.505, 19.245], [6.916, 9.158, 19.072], [3.25, 8.08, 15.956], [5.16, 1.84, 23.538], [8.197, 5.496, 16.612], [1.664, 7.088, 23.527], [0.058, 9.364, 19.17], [5.165, 7.091, 23.529], [3.414, 5.796, 23.157], [10.114, 5.451, 16.847], [3.412, 4.323, 21.769], [8.663, 9.895, 23.59], [8.667, 1.838, 23.538], [6.868, 4.129, 16.378], [-0.052, 4.303, 18.46], [3.509, 0.928, 19.514], [1.663, 1.836, 23.54], [8.91, 0.607, 16.874], [5.163, 4.65, 23.583], [3.423, 4.372, 19.127], [2.666, 3.994, 17.146], [3.774, 2.372, 14.642], [1.663, 3.206, 22.064], [-0.085, 7.047, 21.574], [3.416, 7.048, 21.574], [1.668, 9.894, 23.585], [0.424, 1.913, 17.211], [8.668, 7.089, 23.531], [8.584, 5.549, 20.176], [0.691, 8.882, 14.052], [-0.085, 1.796, 21.582], [2.264, 10.603, 15.659], [1.998, 2.952, 19.833], [8.663, 3.208, 22.063], [3.492, 7.43, 19.481], [3.412, 1.797, 21.582], [5.168, 8.46, 22.055], [5.0, 10.279, 14.935], [3.418, 0.543, 23.165], [3.42, 9.576, 21.771], [7.478, 9.86, 17.317], [6.832, 2.297, 19.21], [-0.085, 4.323, 21.772], [3.161, 5.876, 16.084], [2.567, 5.04, 14.443], [0.297, 0.451, 13.669], [6.763, 5.883, 19.61], [3.846, 0.655, 13.565], [1.289, 8.414, 12.151], [0.051, 9.481, 17.18], [4.228, 4.235, 13.766], [8.652, 2.819, 19.947], [4.83, 5.658, 20.023], [2.11, 0.13, 12.713], [4.002, 9.928, 16.567], [0.129, 6.813, 12.244], [-0.13, 4.267, 15.263], [6.763, 7.358, 18.337], [0.747, 4.31, 12.645], [3.606, 1.399, 17.541], [3.751, 5.983, 10.922], [3.753, 6.202, 17.906], [3.542, 9.416, 18.412], [2.209, 2.206, 16.242], [3.172, 7.923, 12.61], [6.88, 3.001, 12.192], [6.478, 4.199, 18.444]]}, "run_times": ["melt and quench of 2 cells with the learned potential PET-MAD, 64 runs (168 atoms): 2,210 to 6,397 s each on 4 vCPUs (AMD EPYC, Intel Xeon).", "r²SCAN relaxation, 126 runs (168 atoms): 108 to 1,826 s each on 16 vCPUs (AMD EPYC, Intel Xeon).", "HSE06 single point, 4 runs (168 atoms): 455 to 894 s each on 16 vCPUs (AMD EPYC, Intel Xeon)."]}